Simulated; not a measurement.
{"formula": "La2MgNiO6", "space_group": "C2/m", "property": "band gap under pressure", "method": {"name": "r²SCAN+U (U = 2.4 eV on Ni), from cells of slightly less and more volume with the shape and atoms relaxed, at 0 K", "program": "dft", "known_error": "In our tests of r²SCAN on nine mostly stiff crystals without moments, the gap's dE/d ln V was on average 1.0 eV from the measured one and its dE/dP 7 meV per GPa, though a soft crystal's error per GPa can be many times that."}, "notes": ["The remaining notes are on the crystal's structure and ground state.", "In a compound of low-spin Fe, Co or Ni without moments, the gap in r²SCAN+U can be too wide as well as too narrow."], "caution": "Some of these results are doubtful; see the notes after them.", "values": {"gap_slope_with_pressure_meV_per_GPa": 13.8, "gap_slope_with_log_volume_eV": -2.3, "least_direct_gap_slope_with_log_volume_eV": -2.68, "hydrostatic_bulk_modulus_GPa": 167}, "structure": {"cell": {"a": 9.404, "b": 5.417, "c": 5.49, "beta": 125.39}, "sites": [["La", "4i", 0.2491, 0, 0.7461], ["Mg", "2a", 0, 0, 0], ["Ni", "2d", 0, 0.5, 0.5], ["O", "4i", 0.2603, 0, 0.2005], ["O", "8j", 0.032, 0.2585, 0.2935]], "relaxed_in": "r²SCAN+U (U = 2.4 eV on Ni)", "starting_structure": "a calculated one from the Alexandria database"}, "ground_state": {"method": "r²SCAN+U", "program": "dft", "energy_above_hull_meV_per_atom": 0, "band_gap_eV": 1.63, "magnetic_order": "none"}, "notes_on_the_results": {"notes": ["With 2% less and more volume (steps of 0.02 in ln V), and the shape and atoms relaxed, the pressure changes by +3.50 and −3.19 GPa, which is a bulk modulus of 167 GPa. Each 1% of volume changes a by 0.31%, b by 0.32% and c by 0.33%, and the angles too.", "The r²SCAN+U gap changes by +47 meV when squeezed and by −45 meV when stretched, so dE/d ln V is −2.30 eV and dE/dP is 13.8 meV per GPa.", "The least direct gap changes by +56 meV when squeezed and by −52 meV when stretched, so its dE/d ln V is −2.68 eV and its dE/dP is 16.0 meV per GPa.", "Its elastic constants didn't settle whether the structure is mechanically stable, and these results are for it with its symmetry kept."]}, "run_times": {"this_property": ["r²SCAN+U relaxation in a fixed cell, 7 runs (10 atoms, 7×7×7 k-mesh): from 9 s (1 step) to 18 s (3 steps) on 16 vCPUs (AMD EPYC), summing to 99 s.", "r²SCAN+U single point with band energies (10 atoms, 7×7×7 k-mesh, bands at 81 k-points): 17 s on 4 vCPUs (AMD EPYC).", "r²SCAN+U single point with band energies, 2 runs (10 atoms, 7×7×7 k-mesh, bands at 81 k-points): 9 to 10 s each on 16 vCPUs (AMD EPYC).", "Together these used 33 vCPU-minutes."]}}